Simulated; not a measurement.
{"formula": "PdZrF6", "space_group": "R-3", "property": "infrared spectrum", "method": {"name": "r²SCAN, from the harmonic vibrations at Γ and the Born charges, with those charges from Berry phases, and with the electronic permittivity in HSE06", "program": "dft", "known_error": "In our tests of r²SCAN on 200 measured infrared and Raman lines of 41 crystals, half of the frequencies were within 1.6% and nine in ten within 7%, soft ones worst, but no intensity was compared with a measurement; none of those tests was on a magnet."}, "notes": ["In our tests HSE06's electronic permittivity was 5% below the measured one in MnO, and 7 to 25% below PBEsol+U's in four oxides.", "By symmetry, the optical modes are 3Ag + 3Eg, seen in Raman spectra alone; and 4Au + 4Eu, seen in infrared spectra alone.", "Only a few kinds of bond are examined in naming a mode's motion, so it may also stretch others.", "The magnetic order has less symmetry than the atoms, and the modes are averaged over its domains, so any splitting that it causes is left out.", "The lines are at their harmonic, transverse frequencies. Stability away from Γ wasn't calculated. Intensities are areas, averaged over directions and for a mole of the formula as it's written. A relative one has the largest as 100, and is null where symmetry forbids the line. Brackets give the direction of the field that is absorbed. Only the main shares of the kinetic energy are given.", "The remaining notes are on the crystal's structure and ground state.", "r²SCAN can choose the wrong magnetic order, or give one to a crystal that really has none."], "caution": "The crystal's structure or ground state is in some doubt; see the notes after the results.", "values": {"infrared_active_lines": 8, "strongest_line_cm-1": 468, "its_intensity_km_per_mol": 1677, "total_intensity_km_per_mol": 3281, "highest_polar_longitudinal_frequency_cm-1": 639, "lines": [{"frequency_cm-1": 102, "symmetry": "Eg", "relative_intensity": null, "raman_active": true, "kinetic_energy": "F 100%"}, {"frequency_cm-1": 131, "symmetry": "Eu (⊥ c)", "relative_intensity": 2, "raman_active": false, "kinetic_energy": "F 94%"}, {"frequency_cm-1": 147, "symmetry": "Au (∥ c)", "relative_intensity": 0, "raman_active": false, "kinetic_energy": "F 67%, Pd 27%"}, {"frequency_cm-1": 159, "symmetry": "Eu (⊥ c)", "relative_intensity": 8, "raman_active": false, "kinetic_energy": "F 41%, Pd 30%, Zr 29%"}, {"frequency_cm-1": 179, "symmetry": "Au (∥ c)", "relative_intensity": 9, "raman_active": false, "kinetic_energy": "F 78%, Zr 18%"}, {"frequency_cm-1": 190, "symmetry": "Ag", "relative_intensity": null, "raman_active": true, "kinetic_energy": "F 100%"}, {"frequency_cm-1": 230, "symmetry": "Ag", "relative_intensity": null, "raman_active": true, "kinetic_energy": "F 100%"}, {"frequency_cm-1": 252, "symmetry": "Eg", "relative_intensity": null, "raman_active": true, "kinetic_energy": "F 100%"}, {"frequency_cm-1": 280, "symmetry": "Eu (⊥ c)", "relative_intensity": 14, "raman_active": false, "kinetic_energy": "F 48%, Pd 29%, Zr 23%"}, {"frequency_cm-1": 282, "symmetry": "Au (∥ c)", "relative_intensity": 1, "raman_active": false, "kinetic_energy": "F 41%, Pd 35%, Zr 24%"}, {"frequency_cm-1": 468, "symmetry": "Eu (⊥ c)", "relative_intensity": 100, "raman_active": false, "kinetic_energy": "F 80%, Zr 19%", "motion": "stretches Zr–F"}, {"frequency_cm-1": 472, "symmetry": "Au (∥ c)", "relative_intensity": 61, "raman_active": false, "kinetic_energy": "F 78%, Zr 22%", "motion": "stretches Zr–F"}, {"frequency_cm-1": 477, "symmetry": "Eg", "relative_intensity": null, "raman_active": true, "kinetic_energy": "F 100%", "motion": "stretches Zr–F"}, {"frequency_cm-1": 618, "symmetry": "Ag", "relative_intensity": null, "raman_active": true, "kinetic_energy": "F 100%", "motion": "stretches Zr–F"}]}, "structure": {"cell": {"a": 5.379, "c": 14.744}, "sites": [["Pd", "3a", 0, 0, 0], ["Zr", "3b", 0, 0, 0.5], ["F", "18f", 0.0121, 0.3808, 0.2461]], "relaxed_in": "r²SCAN", "starting_structure": "a calculated one from the Materials Project"}, "ground_state": {"method": "r²SCAN", "program": "dft", "energy_above_hull_meV_per_atom": 40, "magnetic_order": "antiferromagnetic"}, "notes_on_the_results": {"notes": ["The Born charges, as means over directions and each element's atoms, are 2.48 for Pd, 5.13 for Zr and −1.27 for F. A line's dipole needn't follow from the mean Born charges, since their principal values run from −2.56 to −0.58 for F.", "The remaining notes are on the crystal's structure and ground state.", "Without a U, the gap in r²SCAN of a compound with moments on an open d shell can be several times too narrow."]}, "run_times": {"this_property": ["r²SCAN finite-difference Γ-point phonons with their ground state (16 atoms, 75 k-points, spin-polarised): 14 min on 16 vCPUs (AMD EPYC).", "r²SCAN single point with Berry-phase polarisation, 25 runs (16 atoms, 120 k-points, spin-polarised): 53 s to 1.7 min each on 16 vCPUs (AMD EPYC), summing to 32 min.", "HSE06 single point (16 atoms, 18 k-points, spin-polarised): 29 s on 16 vCPUs (AMD EPYC).", "HSE06 DFPT permittivity and Born charges with their ground state (16 atoms, 18 k-points, spin-polarised): 7.0 min on 32 vCPUs (AMD EPYC).", "Together these used 16 vCPU-hours."]}}